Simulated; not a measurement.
{"property": "capture of carriers at a defect's level", "host": "monoclinic HfO₂", "formula": "HfO2", "space_group": "P2_1/c", "defect": "S on a site of O next to an interstitial N", "symbol": "S_O–N_i", "level": "(-2/-3)", "lies_on": "site 2 of O's 2 kinds (3 Hf at a mean 2.08 Å in the crystal)", "series": ["Capture at the levels of S_O–N_i in monoclinic HfO₂", "Capture at the (-2/-3) level of S_O in monoclinic HfO₂, alone and with a neighbouring defect", "Capture at the (-2/-3) level of N_i in monoclinic HfO₂, alone and with a neighbouring defect"], "method": "Every value is calculated by DFT, and not measured, in our plane-wave PAW DFT code. Each is under its method's name: the screened hybrid HSE06; DD-r²SCAN, which is r²SCAN with a share of 1/ε∞ = 0.22 of unscreened exact exchange; the middle-range hybrid HISS; or plain r²SCAN, whose gap is too narrow. The cell has 144 sites, on r²SCAN's lattice, with one mean-value k-point and smooth cutoffs centred on 510 eV (HSE06 and HISS) and 540 eV (DD-r²SCAN and r²SCAN). Each charge's start came from a search of many sites, shapes and spins in r²SCAN and HSE06, on an earlier build. HSE06 relaxed those starts. To find two states that a downhill path joins, one charge's structure is then given the other charge and relaxed. Each method relaxed both states at those spins, and followed each along the line through the minima, with closed shells kept unpolarised. Lower electronic states were searched for at both minima's structures, and not at the other points. The points take a looser SCF tolerance than the default, which moved a test's energy by under 0.2 meV. Where the carrier leaves its orbital on the defect, the difference of the two curves is extended as a straight line. Levels have Kumagai and Oba's correction (Phys. Rev. B 89, 195205), and count from that method's own band edges. The ions beyond the cell are added, as a second vibration that a point charge displaces, to the relaxation energies, Huang–Rhys factors, light, barriers and cross-sections. Cross-sections follow Alkauskas, Yan and Van de Walle (Phys. Rev. B 90, 075202), on each method's anharmonic curves. All take HSE06's electron–phonon coupling with the bands within 26 meV of the edge, uncorrected for the cell's charge, and a point charge's Sommerfeld factor at HSE06's harmonic mean mass. That analysis is by our own code. There is no spin–orbit coupling, dispersion term, vibrational entropy or narrowing of the gap by vibrations.", "lab_check": {"result": "This kind missed most of the marks that were set before it was compared with measurements. Only its levels passed. The figures are HSE06's, mostly for Si, Ge and GaN, and no gate oxide or silicon nitride was checked.", "levels": "Passed in HSE06 and DD-r²SCAN, and missed in the other two. 55 of 57 were found, and missed by 0.13 eV on average (10% of the gap), and by up to 0.67. DD-r²SCAN's missed by 0.13, HISS's by 0.18 and r²SCAN's by 0.28. Differences within a host missed by 0.14 eV, which is 90% of their mean size, though those over 0.2 eV had the right sign in 93% of pairs. The only three in oxides (Ga₂O₃ and ZnO) were all about 0.4 eV too shallow (34 to 71% of their depth). HSE06's gaps of GaN and AlN are 8% too narrow, and the other hybrids' 5 to 16% too wide. Oxides' gaps may be further off.", "relaxation_energies": "Missed. 20 were too large by 0.17 eV on average (53% of the measured mean), as an offset and not a factor, and the other hybrids' were larger still. In GaN about 0.07 eV of that comes from how the measured ones are defined. Changes within a host were good to 28%, and those over 0.1 eV had the right sign in 96% of pairs. Ten phonon energies were 37% too low, largely as they leave out the ions beyond the cell.", "light": "Missed. All 16 energies were too low, by 0.45 eV on average (17%; DD-r²SCAN's missed by 12% and HISS's by 11%) and by up to 1.3 in ZnO, though changes over 0.2 eV within a host all had the right sign. Ten widths in GaN were within 11% on average, but their order was unreliable.", "cross_sections": "Missed badly. 30 of 44 got a value. The 16 that release under three times their relaxation energy were off by a median factor of 10, and by up to 10⁵. The other 14 were off by a median factor of about 6,000, and by up to 10¹⁰ or more, nearly all too low, as were all 7 at attractive centres.", "barriers": "Missed. The cross-sections' own had a value for only 11, which missed by 0.02 eV on average, or as much as their size. Of the 16 classical barriers on the curves, 8 were under 0.1 eV, and the rest were 0.12 to 2.3 eV. So a high barrier or a small cross-section here doesn't show that the real capture is slow."}, "known_error": "A random sample, of 69 levels of 25 defects, was repeated in HSE06 in a cell about twice as large, at one k-point. In gaps over 2 eV the levels moved by 0.3% of the gap on average, the relaxation energies by 1.5% of their mean and the barriers by 5% of theirs. In narrower gaps those were 1.3%, 7% and 27%, the last mostly in a few cases. Cross-sections typically moved under twofold, but at worst by over 10⁵ (in Ge). By the later, fuller set of those repeats, about one in nine distances between the minima, and one in seven Huang–Rhys factors, moved by 10% or more. Searching 26 crossings in all coordinates changed their barriers by about 20% of their mean, and lowered 5 by over 0.1 eV. In a small cell, VASP's HSE06 repeated 172 sums of the two relaxation energies to 0.3% of their mean in the wider gaps, and to 0.5% in the narrower. In one more it ended in another electronic state, and was 55% higher. A barrier that rests on an extended curve is rough. Searching 61 defects again, with three times the random moves, found a lower state at 7 of their 183 stable charges (4%).", "definitions": "Q is the mass-weighted distance along the straight line from the higher charge's minimum (x = 0) to the lower's (x = 1). A charge's relaxation energy is its energy at the other's structure above its own minimum. Its phonon energy is from the cell's curvature along Q about that minimum, and its Huang–Rhys factor counts the phonons in its relaxation. A barrier on the curves is the least classical energy at which the two states meet, with the carrier at its band's edge. Tunnelling or a crossing off the line can make a real activation energy far lower, and a repulsive centre's field adds to it. Marcus's is (released − λ)²/4λ, for the mean relaxation energy λ, where the two are within twofold. A capture is inverted if it releases more than the final charge's relaxation energy. Light's energies are vertical ones, between the level and that band's edge. They're given where they lie in the gap and both charges keep the carrier on the defect, and don't show that it glows. A width is at half height, for a Gaussian. It takes one vibration along the line for all those in the cell, and so is narrower than they would give wherever soft and stiff ones both take part. A cross-section is for direct capture by many phonons alone, into one final structure, and is the coefficient over √(3kT/m), with the density-of-states mass. It leaves out capture through excited or hydrogen-like states, other vibrations, Auger capture and light, so a real one can be far larger. The carrier is taken to be in its band, though many oxides trap holes by themselves. A host's atom between the sites, with an empty site beside it, has sometimes just swung aside by about 1 Å, with its bonds whole. A small v is a vacancy.", "notes_with_values_in_HSE06_unless_they_name_another_method": ["In this host HSE06 traps a hole with no defect, about 0.11 eV from its band's edge. So a defect binds one only by as much as its level is deeper than that.", "Some of these results are doubtful; see the notes after them."], "band_gap_eV": {"HSE06": 5.72, "DD-r²SCAN": 6.58, "HISS": 6.58, "r²SCAN": 4.59}, "level_above_valence_band_eV": {"HSE06": 3.66, "DD-r²SCAN": 4.16, "HISS": 4.3, "r²SCAN": 2.9}, "distance_between_the_minima_u½Å": {"HSE06": 6.72, "DD-r²SCAN": 6.78, "HISS": 6.72, "r²SCAN": 6.77}, "longest_move_of_an_atom_Å": {"HSE06": 0.42, "DD-r²SCAN": 0.43, "HISS": 0.41, "r²SCAN": 0.45}, "part_of_each_relaxation_energy_from_ions_beyond_the_cell_eV": 0.28, "states": [{"charge": -2, "net_spin_μB": 1, "structure_in_HSE06": "One N lies 0.81 Å from a 3-fold site of O, with 4 Hf at 2.12 to 2.90 Å, 1 S at 2.18 Å and 4 O at 2.45 to 2.72 Å. One S lies between the sites, with 1 N at 2.18 Å, 5 Hf at 2.42 to 2.82 Å and 6 O at 2.52 to 2.88 Å. Those two atoms are 2.18 Å apart. Only an atom's twelve nearest neighbours are counted, and others may be as near as the last.", "relaxation_energy_eV": {"HSE06": 1.6, "DD-r²SCAN": 1.64, "HISS": 1.73, "r²SCAN": 1.43}, "phonon_energy_meV": {"HSE06": 20, "DD-r²SCAN": 20, "HISS": 20, "r²SCAN": 19}, "Huang_Rhys_factor": {"HSE06": 70.0, "DD-r²SCAN": 71.0, "HISS": 74.0, "r²SCAN": 63.0}}, {"charge": -3, "net_spin_μB": 0, "structure_in_HSE06": "One N lies between the sites, with 4 Hf at 2.13 to 2.43 Å, 3 O at 2.45 to 2.67 Å and 1 S at 2.61 Å. One S lies between the sites, with 5 Hf at 2.41 to 2.81 Å, 6 O at 2.52 to 2.87 Å and 1 N at 2.61 Å. A 3-fold site of O is empty, 1.19 Å from the N and 1.42 Å from the S. Those two atoms are 2.61 Å apart. Only an atom's twelve nearest neighbours are counted, and others may be as near as the last.", "relaxation_energy_eV": {"HSE06": 1.77, "DD-r²SCAN": 1.82, "HISS": 1.87, "r²SCAN": 1.66}, "phonon_energy_meV": {"HSE06": 24, "DD-r²SCAN": 24, "HISS": 25, "r²SCAN": 24}, "Huang_Rhys_factor": {"HSE06": 65.0, "DD-r²SCAN": 66.0, "HISS": 68.0, "r²SCAN": 61.0}}], "electron_capture": {"reaction": "S_O–N_i(-2) + e⁻ → S_O–N_i(-3)", "centre": "repulsive", "energy_released_eV": {"HSE06": 2.06, "DD-r²SCAN": 2.42, "HISS": 2.27, "r²SCAN": 1.69}, "barrier_on_the_curves_eV": {"HSE06": 0.02, "HISS": 0.04, "r²SCAN": 0.0}, "Marcus's_barrier_eV": {"HSE06": 0.02, "DD-r²SCAN": 0.07, "HISS": 0.03, "r²SCAN": 0.0}, "emitted_light_eV": {"HSE06": 0.29, "DD-r²SCAN": 0.61, "HISS": 0.4}, "its_width_at_0_K_eV": {"DD-r²SCAN": 0.46}, "absorbed_light_that_frees_the_carrier_eV": {"HSE06": 3.66, "DD-r²SCAN": 4.06, "HISS": 4.0, "r²SCAN": 3.12}, "doubts_on_the_cross_section": "The coupling along the line is very weak, as it is where symmetry forbids it, so other vibrations, or a band just past the edge, may carry the capture. With the coupling at S_O–N_i(-2) instead, HSE06 gives 5.7e-22 cm².", "direct_multiphonon_cross_section_at_300_K_cm²": {"HSE06": 9.6e-21, "DD-r²SCAN": 1.2e-21, "HISS": 5.7e-21, "r²SCAN": 1.9e-20}, "its_range_among_the_hybrids_in_decades": 0.9, "in_HSE06": {"coupling_eV_per_u½Å": 0.0009, "coupling_taken_at": "S_O–N_i(-3)", "Sommerfeld_factor_at_300_K": 0.00016, "coefficient_at_300_K_cm³_per_s": 9e-14, "cross_section_cm²": {"150 K": 5.9e-22, "450 K": 3.4e-20}, "its_activation_energy_near_300_K_eV": 0.09}}, "hole_capture": {"reaction": "S_O–N_i(-3) + h⁺ → S_O–N_i(-2)", "centre": "attractive", "energy_released_eV": {"HSE06": 3.66, "DD-r²SCAN": 4.16, "HISS": 4.3, "r²SCAN": 2.9}, "barrier_rests_on_an_extended_curve_in": "HSE06", "barrier_on_the_curves_eV": {"DD-r²SCAN": "not found, as too few points count", "HISS": "not found, as too few points count"}, "Marcus's_barrier_eV": {"HSE06": 0.58, "DD-r²SCAN": 0.85, "HISS": 0.87, "r²SCAN": 0.3}, "emitted_light_eV": {"HSE06": 2.06, "DD-r²SCAN": 2.52, "HISS": 2.57, "r²SCAN": 1.47}, "its_width_at_0_K_eV": {"HSE06": 0.44, "DD-r²SCAN": 0.45, "HISS": 0.46, "r²SCAN": 0.42}, "absorbed_light_that_frees_the_carrier_eV": {"HSE06": 5.43, "DD-r²SCAN": 5.97, "HISS": 6.18, "r²SCAN": 4.56}, "doubts_on_the_cross_section": "An attractive centre often captures much faster through its hydrogen-like states.", "direct_multiphonon_cross_section_at_300_K_cm²": {"HSE06": "under 1e-24", "r²SCAN": 3.2e-21}, "in_HSE06": {"coupling_eV_per_u½Å": 0.0027, "coupling_taken_at": "S_O–N_i(-2)", "Sommerfeld_factor_at_300_K": 45.0}}, "agreement_between_methods": {"the_level_lies": {"in the gap's upper half": "HSE06, DD-r²SCAN, HISS and r²SCAN"}, "the_lower_barrier_on_the_curves_is": {"the electron's": "HSE06 and r²SCAN"}, "the_electron's_capture_is": {"inverted": "HSE06, DD-r²SCAN, HISS and r²SCAN"}, "the_hole's_capture_is": {"inverted": "HSE06, DD-r²SCAN, HISS and r²SCAN"}, "range_of_λ_among_the_hybrids_as_percent_of_its_mean": 7}, "atoms_in_HSE06": {"orbital_that_takes_the_carrier": "By Löwdin's projections at x = 0.5 and one k-point, which can make like atoms differ, it has 42% on N1 (mostly p), 21% on S1 (mostly p) and 8% on Hf6 (mostly d), and 1% on the half of the atoms that is furthest from the defect.", "bonds_and_near_distances_that_change_most_Å_from_-2_to_-3": ["Hf6–N1 2.898 → 2.140", "Hf6–O12 2.179 → 2.649", "N1–S1 2.18 → 2.61", "Hf3–N1 2.219 → 2.433", "Hf6–O10 2.288 → 2.452", "O11–Hf6 2.274 → 2.435", "Hf1–O9 2.256 → 2.341"], "columns": "atom | place at x = 0, in Å from the defect's middle | move to x = 1, in Å | moments at x = 0 and 1, in μB | Bader charges likewise", "nearest_atoms": ["N1 | 0.45 0.74 -0.67 | 0.09 0.25 -0.31 | 0.48 0.00 | -1.38 -1.70", "S1 | -0.45 -0.74 0.67 | 0.01 -0.03 0.02 | 0.20 0.00 | -0.93 -1.13", "Hf1 | -1.07 1.69 0.47 | 0.11 -0.03 -0.07 | 0.04 0.00 | 2.64 2.63", "Hf2 | -0.64 -0.44 -2.11 | 0.03 0.02 0.01 | 0.01 0.00 | 2.69 2.66", "Hf3 | 1.85 -0.87 -0.07 | 0.00 0.03 -0.01 | 0.04 0.00 | 2.63 2.62", "O1 | 0.59 0.85 -3.11 | 0.06 -0.32 -0.27 | 0.03 0.00 | -1.34 -1.34", "O2 | -2.35 -2.03 1.70 | -0.03 -0.01 0.01 | 0.03 0.00 | -1.39 -1.39", "O3 | 0.96 -2.83 0.57 | 0.03 0.00 0.00 | 0.00 0.00 | -1.35 -1.35", "Hf4 | -1.51 -0.51 3.02 | 0.00 -0.01 -0.01 | 0.03 0.00 | 2.72 2.71", "O4 | 3.01 0.59 -1.24 | 0.05 -0.04 0.03 | 0.01 0.00 | -1.40 -1.39", "O5 | -1.86 -2.17 -1.06 | 0.01 0.02 0.00 | 0.00 0.00 | -1.41 -1.41", "O6 | 0.56 2.92 0.86 | 0.03 0.01 0.01 | 0.00 0.00 | -1.35 -1.35", "O7 | -0.47 1.22 2.52 | 0.02 -0.01 -0.03 | 0.00 0.00 | -1.36 -1.36", "O8 | 1.03 -1.62 -1.88 | -0.01 -0.02 0.04 | 0.00 0.00 | -1.36 -1.36", "O9 | -2.78 0.58 1.44 | 0.02 -0.01 -0.01 | 0.00 0.00 | -1.41 -1.41", "Hf5 | -1.02 -3.49 0.42 | 0.01 0.03 0.01 | 0.04 0.00 | 2.73 2.73", "Hf6 | 2.18 2.03 -2.60 | -0.30 -0.20 0.18 | 0.04 0.00 | 2.77 2.70", "O10 | 3.35 3.12 -0.95 | -0.01 0.00 0.04 | 0.00 0.00 | -1.41 -1.41", "O11 | 3.33 0.52 -3.84 | 0.02 -0.02 0.02 | 0.00 0.00 | -1.41 -1.41", "O12 | 3.76 3.18 -3.56 | 0.05 0.02 -0.04 | 0.00 0.00 | -1.41 -1.41"]}, "curves_in_HSE06": {"columns": "x | Q in u½Å | the cell's energy in eV above its own minimum, of S_O–N_i(-2) | of S_O–N_i(-3). Brackets mark a point that the curve leaves out, as one charge's electrons are changing their state there or before it, and a dash one that wasn't obtained.", "points": ["-0.90 | -6.06 | 2.649 | –", "-0.70 | -4.69 | 1.433 | (4.020)", "-0.49 | -3.27 | 0.632 | 3.052", "-0.29 | -1.93 | 0.200 | 2.320", "0.00 | 0.00 | 0.000 | 1.487", "0.25 | 1.68 | 0.114 | 0.923", "0.50 | 3.36 | 0.398 | 0.475", "0.75 | 5.04 | 0.793 | 0.144", "1.00 | 6.72 | 1.314 | 0.000", "1.26 | 8.47 | 2.184 | 0.275", "1.37 | 9.21 | (2.729) | 0.638", "1.51 | 10.15 | – | 1.461", "1.63 | 10.98 | – | 2.671"]}, "host_crystal": {"primitive_cell_Å": ["5.1136 0.0000 -0.0068", "0.0000 5.1816 0.0000", "-0.8647 0.0000 5.2237"], "supercell_matrix": [[-1, 2, -1], [1, 2, 1], [2, -1, -1]], "nearest_image_Å": 12.4, "means_over_directions_in_r²SCAN": {"optical_permittivity": 4.55, "static_permittivity": 17.6, "mean_longitudinal_optical_phonon_meV": 83}, "masses_of_one_band_and_valley_in_HSE06": {"electron": {"density_of_states": 1.6, "harmonic_mean": 1.3}, "hole": {"density_of_states": 3.1, "harmonic_mean": 2.7}}}, "notes_on_the_results": {"notes_with_values_in_HSE06_unless_they_name_another_method": ["In S_O–N_i(-2), S has left its site.", "This S_O–N_i(-3) lies 0.04 eV above the lowest that was found at that charge. The level between the two charges' lowest states is at 3.62 eV from the valence band's edge.", "In S_O–N_i(-3), S has left its site.", "When the lowest S_O–N_i(-3) was given a hole, it relaxed to a state 1.62 eV above the lowest S_O–N_i(-2)."]}, "run_times": ["HSE06 relaxation and search for lower electronic states in our DFT code, 4 runs (145 atoms): 32 to 46 s each on one H100.", "HSE06 in our DFT code: both charges' relaxations, the points of both curves, and the searches for lower electronic states (145 atoms): 261 s on one H100.", "HSE06 relaxation of the perfect supercell, and band edges in the primitive cell, in our DFT code (144 atoms): 19 s on one H200.", "HSE06 electron–phonon couplings with the band edges in our DFT code (145 atoms): 181 s on one H100.", "DD-r²SCAN in our DFT code: both charges' relaxations, the points of both curves, and the searches for lower electronic states (145 atoms): 288 s on one H100.", "DD-r²SCAN relaxation of the perfect supercell, and band edges in the primitive cell, in our DFT code (144 atoms): 17 s on one H200.", "HISS in our DFT code: both charges' relaxations, the points of both curves, and the searches for lower electronic states (145 atoms): 297 s on one H100.", "HISS relaxation of the perfect supercell, and band edges in the primitive cell, in our DFT code (144 atoms): 49 s on one H200.", "r²SCAN in our DFT code: both charges' relaxations, the points of both curves, and the searches for lower electronic states (145 atoms): 1,272 s on 32 vCPUs (Intel Xeon 6975P-C).", "r²SCAN relaxation of the perfect supercell, and band edges in the primitive cell, in our DFT code (144 atoms): 20 s on 32 vCPUs (AMD EPYC)."]}